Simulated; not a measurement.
{"formula": "LaNb7O19", "space_group": "P321", "property": "core-level shift in X-ray photoemission", "of": {"line": "La 3d", "reference": "fcc lanthanum, in space group 225"}, "method": {"name": "r²SCAN without spin–orbit coupling, with a core electron taken out of one atom in a supercell of 162 atoms, and the valence electrons relaxed (ΔSCF). Our own script subtracts the reference crystal's result", "program": "VASP 6.6.1, with our DFT code and pydefect 0.10.1 for a charged supercell's images", "known_error": "We have set no line of La against a measurement, and it may miss by more than other elements' did. In our tests on 16 lines of oxides with a gap, 11 shifts were 0.4 to 1.5 eV above the measured ones, by 1.1 on average, and the others, which were Ti's and those of the narrow-gap Bi₂O₂Se, were up to 0.8 below them."}, "notes": ["The hole leaves the supercell charged. The screening part includes a correction of +0.23 eV for its periodic images, with the electrons' permittivity of 5.8 to 6.0 that our DFT code gives in r²SCAN.", "Counted from the valence band's top, as the known error's measurements of such crystals are too, a shift tells as much of that top as of the atom's charge. Counted from the Fermi level, as most spectra are, the line would lie higher by up to that top's real distance from the conduction band. The top is r²SCAN's, whose error differs between kinds of state, so a small shift between two crystals with unlike tops may be the functional's.", "A real line of La is often split, since a hole can change the filling of the f shell or couple to it, and this gives only one energy for it. The shell needn't screen the hole here as it does in the reference, which can itself shift the line by 1 eV or more. In our tests, a second code's shift was 0.7 eV lower than VASP's for La in LaN, and 1.2 for Ce in CeO₂.", "A positive shift is a higher binding energy than the reference's. The initial-state part is from the level's depth in the ground state, and the screening part is positive where the hole is screened less well than in the reference. Satellites, vibrations and surfaces are left out.", "The level's depth is from the crystal's own cell, and the screening part from two runs of the supercell with the same settings, with the hole and without. There the hole's atom is a species of its own, and the others may have softer PAW files.", "The reference was calculated at its structure as relaxed in r²SCAN.", "The remaining notes are on the crystal's structure and ground state.", "The gap in r²SCAN is typically 20 to 30% too narrow, by our tests."], "caution": "Some of these results are doubtful; see the notes after them.", "values": {"binding_energy_shift_eV": 0.79, "initial_state_part_eV": -2.93, "screening_part_eV": 3.73, "counted_from": "the valence band's top", "reference_counted_from": "the Fermi level"}, "structure": {"cell": {"a": 6.255, "c": 20.11}, "sites": [["La", "2d", "1/3", "2/3", 0.1537], ["Nb", "2d", "1/3", "2/3", 0.8414], ["Nb", "3e", 0.6448, 0, 0], ["Nb", "3f", 0.359, 0, 0.5], ["Nb", "6g", 0.0004, 0.359, 0.3124], ["O", "2d", "1/3", "2/3", 0.0226], ["O", "2d", "1/3", "2/3", 0.2854], ["O", "2d", "1/3", "2/3", 0.511], ["O", "2d", "1/3", "2/3", 0.6821], ["O", "3e", 0.2429, 0, 0], ["O", "3f", 0.757, 0, 0.5], ["O", "6g", -0.0002, 0.7546, 0.6927], ["O", "6g", 0.0347, 0.4133, 0.4032], ["O", "6g", 0.0537, 0.4287, 0.7907], ["O", "6g", 0.0575, 0.6206, 0.9058]], "relaxed_in": "r²SCAN", "starting_structure": "a measured one from the Crystallography Open Database"}, "ground_state": {"method": "r²SCAN", "program": "our DFT code", "energy_above_hull_meV_per_atom": 0, "magnetic_order": "none"}, "notes_on_the_results": {"notes": ["Only the shift is given, since we have no measured line of the reference to set a scale.", "In r²SCAN, whose gaps are usually too narrow, the hole pulls an empty level down to the valence band, and 0.3 electrons fall into it. That makes the energy less sure than usual. If a real hole does so too, its line has satellites, and this is the energy of its best screened part."]}, "run_times": {"this_property": ["Our DFT code, r²SCAN DFPT permittivity and Born charges with their ground state (54 atoms, 36 k-points, further k-points of its own for the field's response): 61 s on 16 vCPUs (AMD EPYC).", "pydefect, image-charge correction: 2 s on 4 vCPUs (Intel Xeon).", "Its runs, timed or not, include those on its reference."]}}